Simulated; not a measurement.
{"formula": "FeV2O4", "space_group": "C2/c", "property": "refractive index and optical absorption", "method": {"name": "r²SCAN+U by independent particles, moved to HSE06's gap, without excitons, local fields, phonons or spin–orbit coupling", "program": "dft", "known_error": "We have no test on magnets, and in our tests on 54 other crystals with direct gaps over 1.2 eV, it missed the refractive index measured below the gap by 3% on average."}, "notes": ["HSE06 can hold up moments and open a false gap in a compound that is really a metal, as many with one d electron or a mixed valence are.", "The onsets share the error of HSE06's gap. In our tests on 44 magnetic insulators of 3d metals, HSE06 missed the measured gap, mostly an edge of absorption, by 0.7 eV on average, and was usually too wide.", "Coordinates of k are in the reciprocal axes of the conventional cell.", "The remaining notes are on the crystal's structure and ground state.", "In our tests on oxides, the gap in r²SCAN with a U missed measured ones by 0.5 eV on average, and was about as often too wide as too narrow.", "r²SCAN+U can choose the wrong magnetic order, or give one to a crystal that really has none.", "With a U, an order of the d orbitals can distort a crystal far more than it really does."], "caution": "Some of these results are doubtful; see the notes after them.", "values": {"refractive_index_at_long_wavelengths": 2.25, "electronic_permittivity": 5.07, "refractive_index_at_589_nm": 2.5, "refractive_index_at_589_nm_by_polarisation": {"at 30° from a": 2.44, "at 15° from c": 2.44, "along b": 2.61}, "birefringence_at_long_wavelengths": 0.109, "birefringence_at_589_nm": 0.167, "abbe_number": null, "onset_of_direct_absorption_at_1_per_μm_eV": 2.34, "onset_above_band_gap_eV": 0.12, "onset_of_direct_absorption_at_10_per_μm_eV": 2.57, "direct_absorption_at_589_nm_per_μm": 0, "efficiency_of_an_ideal_solar_cell_0.5_μm_thick_by_direct_absorption_percent": 14.9}, "structure": {"cell": {"a": 8.549, "b": 8.166, "c": 6.097, "beta": 134.45}, "sites": [["Fe", "4e", 0, 0.3761, 0.25], ["V", "4a", 0, 0, 0], ["V", "4c", 0.25, 0.25, 0], ["O", "8f", 0.0115, 0.2447, 0.5402], ["O", "8f", 0.221, 0.0055, 0.9747]], "relaxed_in": "r²SCAN+U (U = 2.5 eV on Fe and 1 eV on V)", "starting_structure": "a measured one from the Crystallography Open Database"}, "ground_state": {"method": "r²SCAN+U", "program": "dft", "energy_above_hull_meV_per_atom": 0, "magnetic_order": "ferrimagnetic"}, "notes_on_the_results": {"notes": ["Every transition is moved up by 1.16 eV, which makes the least direct gap 2.31 eV, as in HSE06. The band gap in HSE06 is 2.22 eV, and without phonons nothing is absorbed between the two.", "The transition across r²SCAN+U's least direct gap, at a point near k = (0.01, 0.96, 0.21), is weak: its Kane energy 2|p|²/m is 0.01 eV, as a mean over polarisations. No transition at that point up to 3.0 eV higher has a mean Kane energy of 1 eV.", "The polarisations' onsets lie close together: their spread, from where one reaches 1 per μm to where all do, is 0.03 eV.", "Up to 9 eV, the mean ε₂, smoothed, has peaks of 3.7 at 2.9 eV, 1.3 at 4.3 eV, 3.3 at 5.8 eV and 7.0 at 8.7 eV.", "The mean index rises by 0.5409 from 656 to 486 nm, for an Abbe number of 2.8, which doesn't count, since the crystal absorbs at or near those wavelengths.", "Sunlight (AM1.5G) offers 10.2 mA/cm² above the band gap of 2.22 eV, of which a film 500 nm thick on a mirror, with no reflection at its front, absorbs 8.4. With only the radiative loss of a perfect absorber with that gap, a film's efficiency would be 14.9%. That is as uncertain as the absorption near the edge.", "The shift exceeds the gap that it corrects, so the strength of the absorption near the edge is uncertain. Where that absorption is strong, the index is uncertain too, even at long wavelengths. In a magnet one shift for all transitions is crude, and those within an ion's own shell, which colour many such crystals, are missing.", "The remaining notes are on the crystal's structure and ground state.", "The crystal's structure is within 0.1 Å of space group Fddd.", "The crystal's relaxation began in space group Fd-3m with 14 atoms in the primitive cell, and didn't keep that symmetry.", "The lowest calculated mixture of competing phases rests on the fitted energy of Fe, with which that metal's compounds are usually off by 0.1 eV for each of its atoms, and seldom by over 0.3. Alloys and other metal-rich compounds of Fe are left out in r²SCAN+U, and one of them might lower the mixture."]}, "run_times": {"this_property": ["HSE06 single point with band energies (14 atoms, 48 k-points, bands at 3 k-points, spin-polarised): 8.9 min on 16 vCPUs (AMD EPYC).", "r²SCAN+U single point with independent-particle optics, 2 runs (14 atoms, 294 k-points, spin-polarised): 44 s (1 k-point for the optics, 48 empty bands) and 12 min (67 empty bands) on 16 vCPUs (AMD EPYC).", "Together these used 5.8 vCPU-hours."]}}